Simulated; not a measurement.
{"what": "The passage of one V atom through monolayer h-BN with a 21.8° tilt boundary of pentagons and heptagons, with B–B bonds.", "series": ["Metals through monolayer h-BN with a 21.8° tilt boundary of pentagons and heptagons, with B–B bonds (the metal changes)", "V through openings in monolayer h-BN (the opening changes)"], "method": "Plane-wave PAW DFT in our DFT code, with a smooth cutoff about 510 eV, Gaussian smearing of 0.01 eV, a dipole correction and a search for lower electronic states at each minimum and top. Structures, and every value that names no other method, are from r²SCAN+rVV10 on Γ alone, at its own lattice constant. The values of HSE06+rVV10, rev-vdW-DF2, RPBE are single points at those structures, and not their own minima or saddles. HSE06's rVV10 has our DFT code's own fitted damping. RPBE has no dispersion. The periodic cell is neutral, with one guest, and the sheet free-standing, with no substrate, metal film or field. Energies are static, with no zero-point or thermal terms, and with collinear spin and no spin–orbit coupling.", "search": "The learned potential PET-MAD-S 1.6 proposed the structures: it dropped the atom on up to ten spots of each face (or of one, where they're alike) and put it at 16 random places in the sheet, all within 2.3 Å of the defect's middle, and relaxed 15 ways through, of which 1 had its minima relaxed in DFT. The minima and tops given here were then relaxed in r²SCAN+rVV10, with every atom free and the cell fixed, the tops by a climbing elastic band. The atom was also dropped into the widest channel in r²SCAN+rVV10 itself. The path is the lowest over all those hops, which may be joined through copies by symmetry. Hops that looked far lower than the highest weren't climbed. No path was tried on which the atom stays behind in place of one of the sheet's, so a lower route may exist.", "lab_check": "The barriers are unchecked, as we found no measured one for a metal's passage through a known opening. Against related measurements, mostly on supported sheets or bulk crystals, r²SCAN+rVV10 missed two of our marks. Taking a top under the free atom's energy plus 0.3 eV as passable, it gave 4 of 5 reported outcomes (3 of them inferred with DFT's help), but not the only one that was blocked, Au at bilayer silica. For K on graphene it gave a binding 46% (0.46 eV) stronger, and a height just over 7% lower, than those on graphite, against marks of 25% and 7%. It met our marks on 6 bond lengths in graphene's holes (1.2% off on average; 4 are EXAFS fits of N-doped carbon powders) and on adatoms' sites and magnetism (5 of 6 right, but not Co's site).", "known_errors": "The search can miss a lower path or minimum. A second one, with other random starts and twice the effort, moved 5 of 58 random cases' barriers by over 0.1 eV: one down by 0.4 eV (53%), and four up by 8 to 14%. Another learned potential led DFT to a barrier over 0.1 eV lower in 2 of 27 (by 4 to 5%), and to such a deeper minimum in 1 of 28 (by 7% of its binding). Cells about twice as large moved 10 barriers by 0.05 eV on average (1.5% of their mean, but 45% of the smallest), and their binding energies by up to 7%, though the cases that depend most on the k-mesh weren't among them. In 4 cases VASP, on the same structures, differed by up to 0.02 eV in the barrier (at most 8%) and up to 0.13 eV in the binding energy (29% of that one).", "definitions": "A minimum counts if the guest has pulled none of the sheet's atoms from its place and lies within 3.1 Å of the defect's axis, or else only where no other was found. A landing is the lowest such one that an atom dropped from that side relaxed into, which can lie within the sheet, or at which the proposed paths stopped at over 0.5 Å from the middle on that side, if the way from there has the same top. A barrier is the path's top over that landing, so it leaves out the energy to get away again afterwards. The binding energy is the free atom's and the empty sheet's, less that of the deepest minimum that counts, which needn't lie on the path. A height is over the sheet's middle plane, as that lies about the atom. The solid metal is bcc V.", "empty_sheet": {"cell": "B48N48", "unstrained_lattice_constant_A": 2.499, "faces_are_alike": false, "widest_straight_channel_radius_to_the_nuclei_A": 1.59, "buckling_A": 2.13, "cell_moment_muB": {"r²SCAN+rVV10": 0.0, "HSE06+rVV10": 0.0, "rev-vdW-DF2": 0.0, "RPBE": 0.0}, "highest_filled_and_lowest_empty_level_from_the_upper_vacuum_eV": {"r²SCAN+rVV10": [-5.38, -2.05], "HSE06+rVV10": [-5.95, -1.81]}, "about": "The cell holds two opposed boundaries, 9.7 Å apart, and its sides were relaxed before the guest came. The second has the other element's like bonds, and the levels can be its."}, "free_atom_moment_muB": {"r²SCAN+rVV10": 5.0, "HSE06+rVV10": 5.0, "rev-vdW-DF2": 5.0, "RPBE": 5.0}, "outcome": "In r²SCAN+rVV10 the cell's moment is 5 μB at the upper landing and 1 at the top, so the barrier assumes that the spin changes freely on the way.", "energies": {"barrier_from_above_eV": {"r²SCAN+rVV10": 2.24, "HSE06+rVV10": 2.56, "rev-vdW-DF2": 1.67, "RPBE": 1.7}, "barrier_from_below_eV": {"r²SCAN+rVV10": 2.07, "HSE06+rVV10": 2.45, "rev-vdW-DF2": 1.45, "RPBE": 1.36}, "binding_energy_eV": {"r²SCAN+rVV10": 1.27, "HSE06+rVV10": 1.05, "rev-vdW-DF2": 1.33, "RPBE": 0.87}, "top_over_the_free_atom_eV": {"r²SCAN+rVV10": 0.96, "HSE06+rVV10": 1.51, "rev-vdW-DF2": 0.33, "RPBE": 0.83}, "deepest_minimum_over_the_solid_metal_eV": {"r²SCAN+rVV10": 3.64}, "top_over_the_solid_metal_eV": {"r²SCAN+rVV10": 5.87}, "deepest_minimum_over_an_adatom_on_the_perfect_sheet_eV": {"r²SCAN+rVV10": -0.61, "HSE06+rVV10": -0.5, "rev-vdW-DF2": -0.56, "RPBE": -0.59}, "top_over_an_adatom_on_the_perfect_sheet_eV": {"r²SCAN+rVV10": 1.63, "HSE06+rVV10": 2.06, "rev-vdW-DF2": 1.1, "RPBE": 1.11}}, "agreement": {"barrier_from_above": "The 4 functionals span 0.89 eV (40% of r²SCAN+rVV10's value), and agree on the sign.", "binding_energy": "The 4 functionals span 0.46 eV (36% of r²SCAN+rVV10's value), and agree on the sign.", "top_over_the_free_atom": "The 4 functionals span 1.18 eV (123% of r²SCAN+rVV10's value), and agree on the sign."}, "rates": {"about": "log₁₀ of the passages a second of an atom at the upper landing, by Arrhenius's law with an assumed, and not calculated, attempt frequency of 10¹³ per second. It leaves out getting away on the far side, and the atom's leaving by easier ways.", "at_100_C": {"r²SCAN+rVV10": -17.3, "HSE06+rVV10": -21.6, "rev-vdW-DF2": -9.6, "RPBE": -10.0, "spread_in_decades": 12.0}, "at_400_C": {"r²SCAN+rVV10": -3.8, "HSE06+rVV10": -6.2, "rev-vdW-DF2": 0.5, "RPBE": 0.3, "spread_in_decades": 6.7}}, "landing_from_above": {"height_A": 1.95, "nearest_neighbours_A": {"N": [2.24], "B": [2.51, 2.51]}, "guest_hirshfeld_moment_muB": 4.04, "guest_bader_charge_e": 0.49, "largest_move_of_a_sheet_atom_A": 0.08, "cell_moment_muB": {"r²SCAN+rVV10": 5.0, "HSE06+rVV10": 5.0, "rev-vdW-DF2": 5.0, "RPBE": 5.0}, "highest_filled_and_lowest_empty_level_from_the_upper_vacuum_eV": {"r²SCAN+rVV10": [-3.59, -2.38], "HSE06+rVV10": [-3.83, -2.16]}}, "landing_from_below": {"height_A": -1.92, "nearest_neighbours_A": {"N": [2.29], "B": [2.35, 2.46, 2.47]}, "guest_hirshfeld_moment_muB": 4.08, "guest_bader_charge_e": 0.43, "largest_move_of_a_sheet_atom_A": 0.16, "cell_moment_muB": {"r²SCAN+rVV10": 5.0, "HSE06+rVV10": 5.0, "rev-vdW-DF2": 5.0, "RPBE": 5.0}, "highest_filled_and_lowest_empty_level_from_the_upper_vacuum_eV": {"r²SCAN+rVV10": [-3.58, -2.64], "HSE06+rVV10": [-3.77, -2.38]}}, "top_of_the_path": {"height_A": 0.16, "nearest_neighbours_A": {"N": [1.84, 1.98, 2.31], "B": [1.87, 1.97, 2.03, 2.28]}, "guest_hirshfeld_moment_muB": 1.03, "guest_bader_charge_e": 1.14, "sheet_bonds_opened": ["B–N from 1.52 to 2.87 Å"], "largest_move_of_a_sheet_atom_A": 1.43, "cell_moment_muB": {"r²SCAN+rVV10": 1.0, "HSE06+rVV10": 1.0, "rev-vdW-DF2": 1.0, "RPBE": 1.0}, "highest_filled_and_lowest_empty_level_from_the_upper_vacuum_eV": {"r²SCAN+rVV10": [-4.11, -3.0], "HSE06+rVV10": [-4.42, -2.57]}, "energy_of_bending_the_sheet_alone_eV": 5.47}, "path": {"about": "From above to below, in r²SCAN+rVV10. Energies count from the landing from above, and the images' include the smearing's entropy.", "steps": [{"minimum_eV": 0.0, "height_A": 1.95, "nearest_neighbours_A": {"N": [2.24], "B": [2.51, 2.51]}}, {"hop": "not climbed, as it looked far lower than the highest"}, {"minimum_eV": 0.8, "height_A": 1.52, "nearest_neighbours_A": {"N": [1.9, 2.31], "B": [1.99, 2.33]}}, {"hop": "climbed", "top_eV": 2.24, "images_height_A": [1.52, 1.36, 0.16, -0.74, -1.13, -1.25, -1.26, -1.73, -1.79], "images_eV": [0.8, 1.05, 2.24, 1.68, 1.39, 1.31, 1.32, 0.38, 0.3], "images_cell_moment_muB": [3.0, 3.0, 1.0, 1.0, 3.0, 3.0, 3.0, 5.0, 5.0]}, {"minimum_eV": 0.3, "height_A": -1.79, "nearest_neighbours_A": {"N": [2.36, 2.57, 2.57], "B": [2.49, 2.49, 2.57, 2.57]}}, {"hop": "climbed", "top_eV": 0.32, "images_height_A": [-1.79, -1.85, -2.04, -2.05, -1.92], "images_eV": [0.3, 0.22, 0.19, 0.32, 0.17], "images_cell_moment_muB": [5.0, 5.0, 5.0, 5.0, 5.0], "its_dips_relaxed": [{"minimum_eV": 0.18, "height_A": -1.98, "nearest_neighbours_A": {"N": [2.25], "B": [2.34, 2.57]}}]}, {"minimum_eV": 0.17, "height_A": -1.92, "nearest_neighbours_A": {"N": [2.29], "B": [2.35, 2.46, 2.47]}}], "crosses_this_far_from_the_axis_A": 0.3}, "structures": {"about": "Cartesian positions in Å, from r²SCAN+rVV10, of the guest and of 24 of the sheet's atoms about its way.", "cell": [[13.252, 0.0, 0.0], [0.0, 19.331, 0.0], [0.0, 0.0, 14.0]], "empty": ["N 2.84 1.18 1.08", "B 0.93 -3.14 0.40", "B 1.44 0.83 1.02", "B 1.44 -0.83 1.02", "N 0.45 -1.79 0.70", "B 3.67 0.00 1.03", "N 2.84 -1.18 1.08", "B -0.96 -1.41 0.66", "N -3.78 -1.18 1.08", "B -3.30 -2.42 0.64", "N -1.87 -2.55 0.48", "B -2.95 0.00 1.03", "N -1.51 0.00 0.80", "N -3.78 1.18 1.08", "B -3.30 2.42 0.64", "B -1.41 -3.88 0.17", "N -1.87 2.55 0.48", "B -1.41 3.88 0.17", "N 0.45 1.79 0.70", "B -0.96 1.41 0.66", "B 0.93 3.14 0.40", "N 0.00 4.20 0.11", "N 2.35 3.44 0.35", "B 3.33 2.42 0.64"], "landing_from_above": ["V -0.24 0.00 2.73", "N 2.85 1.17 1.12", "B 0.93 -3.14 0.37", "B 1.44 0.82 1.06", "B 1.44 -0.82 1.06", "N 0.45 -1.79 0.67", "B 3.68 0.00 1.06", "N 2.85 -1.17 1.12", "B -0.96 -1.44 0.66", "N -3.78 -1.18 1.12", "B -3.30 -2.42 0.65", "N -1.88 -2.55 0.45", "B -2.96 0.00 1.09", "N -1.49 0.00 0.88", "N -3.78 1.18 1.12", "B -3.30 2.42 0.65", "B -1.41 -3.89 0.14", "N -1.88 2.55 0.45", "B -1.41 3.89 0.14", "N 0.45 1.79 0.67", "B -0.96 1.44 0.66", "B 0.93 3.14 0.37", "N 0.00 4.19 0.08", "N 2.35 3.43 0.34", "B 3.33 2.41 0.65"], "landing_from_below": ["V 2.33 0.16 -1.07", "N 2.84 1.15 0.93", "B 0.93 -3.15 0.43", "B 1.41 0.81 1.00", "B 1.42 -0.82 1.00", "N 0.43 -1.81 0.74", "B 3.70 -0.01 0.98", "N 2.85 -1.16 1.01", "B -0.97 -1.42 0.69", "N -3.78 -1.18 1.09", "B -3.30 -2.42 0.66", "N -1.88 -2.56 0.50", "B -2.95 0.00 1.04", "N -1.51 0.00 0.82", "N -3.78 1.18 1.09", "B -3.30 2.42 0.65", "B -1.41 -3.89 0.20", "N -1.88 2.56 0.49", "B -1.41 3.89 0.19", "N 0.43 1.81 0.73", "B -0.97 1.42 0.69", "B 0.92 3.15 0.42", "N -0.01 4.21 0.13", "N 2.35 3.45 0.36", "B 3.33 2.43 0.58"], "top_of_the_path": ["V -0.25 0.23 1.42", "N 2.96 1.21 1.14", "B 0.89 -3.24 0.68", "B 1.58 0.94 1.31", "B 1.45 -0.87 1.30", "N 0.39 -1.98 1.25", "B 3.72 0.00 0.98", "N 2.86 -1.15 1.09", "B -1.12 -1.87 1.47", "N -3.86 -1.27 1.10", "B -3.38 -2.57 0.81", "N -1.97 -2.88 0.94", "B -3.00 -0.20 1.55", "N -1.73 -0.68 2.04", "N -3.72 1.14 1.35", "B -3.29 2.50 1.05", "B -1.46 -4.09 0.38", "N -1.90 2.93 1.09", "B -1.40 4.15 0.54", "N 0.55 2.03 1.17", "B -0.92 1.97 1.30", "B 1.02 3.33 0.69", "N 0.04 4.36 0.40", "N 2.43 3.52 0.46", "B 3.40 2.46 0.66"]}, "run_times": ["relaxation with r²SCAN+rVV10 in our DFT code (2 atoms): 4 s on 8 vCPUs (AMD EPYC).", "starting structures, relaxed by the learned potential PET-MAD-S 1.6 (96 atoms): 117 s on 4 vCPUs (AMD EPYC).", "relaxation with r²SCAN+rVV10 in our DFT code (96 atoms): 33 s on 16 vCPUs (AMD EPYC).", "r²SCAN+rVV10 relaxations in our DFT code, with searches for lower electronic states, 14 runs (96 to 97 atoms): 25 to 1,186 s each on 16 vCPUs (AMD EPYC, Intel Xeon).", "a search for resting places and paths, by the learned potential PET-MAD-S 1.6 (97 atoms): 851 s on 8 vCPUs (Intel Xeon).", "r²SCAN+rVV10 climbing elastic band in our DFT code, with a search for lower electronic states at its top, 2 runs (97 atoms): 685 to 1,567 s each on 16 vCPUs (AMD EPYC).", "single points in our DFT code, with searches for lower electronic states, by r²SCAN+rVV10, rev-vdW-DF2, RPBE, 5 runs (1 to 97 atoms): 63 to 523 s each on 16 vCPUs (AMD EPYC, Intel Xeon).", "HSE06+rVV10 single point in our DFT code, started from r²SCAN+rVV10's, with searches for lower electronic states, 3 runs (97 atoms): 35 to 42 s each on one H100.", "single points in our DFT code, with searches for lower electronic states, by r²SCAN+rVV10 (96 atoms): 119 s on 16 vCPUs (AMD EPYC).", "HSE06+rVV10 single point in our DFT code, started from r²SCAN+rVV10's, with searches for lower electronic states, 2 runs (1 to 96 atoms): 18 to 37 s each on one H200.", "r²SCAN+rVV10 relaxation of the solid metal in our DFT code (1 atoms): 11 s on 8 vCPUs (AMD EPYC)."]}